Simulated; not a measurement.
{"formula": "Ni2(SeO3)(SeO4)", "space_group": "Cm", "property": "Bader charges", "method": {"name": "r²SCAN+U+rVV10 (U = 2.4 eV on Ni), with Bader's analysis of the density", "program": "our DFT code", "known_error": "In our tests on over 100 crystals, our DFT code's and VASP's mean charges of an element differed by 0.01 e in the median, and by about 0.3 e at most, in perchlorates, where our DFT code's match a calculation with all the electrons."}, "notes": ["Sites are numbered by element in the order of the structure's list, and are given only where an element's atoms differ by 0.05 e or more.", "A Bader charge is not an oxidation state: in a salt it's usually smaller, and in an alloy it also counts how the atoms share the space.", "Our own script averages the atoms' charges, and gives any maximum of the density on a bond between two like atoms of a non-metal or metalloid to those atoms.", "The remaining notes are on the crystal's structure and ground state.", "In our tests on oxides of divalent Mn or Ni, the gap in r²SCAN with a U was mostly too narrow, by up to 1.8 eV.", "r²SCAN+U+rVV10 can choose the wrong magnetic order, or give one to a crystal that really has none."], "structure": {"cell": {"a": 5.786, "b": 8.47, "c": 6.969, "beta": 94.07}, "sites": [["Ni", "4b", 0, 0.1882, 0], ["Se", "2a", 0.2399, 0, 0.2815], ["Se", "2a", 0.755, 0, 0.7218], ["O", "2a", 0.041, 0, 0.7846], ["O", "2a", 0.6744, 0, 0.498], ["O", "2a", 0.9586, 0, 0.1792], ["O", "4b", 0.1822, 0.3361, 0.8378], ["O", "4b", 0.3143, 0.1614, 0.1509]], "relaxed_in": "r²SCAN+U+rVV10 (U = 2.4 eV on Ni)", "starting_structure": "a calculated one from the Alexandria database"}, "values": {"mean_charges_e": {"Ni": 1.4, "Se": 2.51, "O": -1.12}, "charges_of_unlike_sites_e": {"Se1": 2.11, "Se2": 2.92, "O1": -1.1, "O2": -1.01, "O3": -1.11, "O4": -1.15, "O5": -1.15}, "mean_basin_volumes_Å3": {"Ni": 9.2, "Se": 13.4, "O": 16.3}}, "ground_state": {"method": "r²SCAN+U+rVV10", "program": "our DFT code", "energy_above_hull_meV_per_atom": 147, "magnetic_order": "antiferromagnetic"}, "notes_on_the_results": {"notes": ["The basins leave out 6% of the cell, where the density is under 0.001 electrons per bohr³."]}, "run_times": {"this_property": ["Our DFT code, r²SCAN+U+rVV10 single point with Bader charges (11 atoms, 240 k-points, spin-polarised): 73 s on 16 vCPUs (AMD EPYC)."]}}